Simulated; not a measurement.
{"step": "CH2OH* → CH2* + OH*", "face": "Mo(110)", "about": "Part of a network of reactions for the thermal atomic layer deposition of Mo on itself. The slab was cut from the crystal at rev-vdW-DF2's lattice (a = 3.149 Å), and is 6.7 Å thick, with its lowest 50% of atoms held. In rev-vdW-DF2's tests of this slab with Cl, CO and an adatom, a finer k-mesh than the energies' moved an energy of adsorption by up to 0.03 eV (1.5%), a wider cell (where the site was the same) by 0.02 eV (0.8%), and more held layers by 0.02 eV (0.9%), where the percentages are of those energies' mean size. ", "method": "Plane-wave PAW DFT in our DFT code. rev-vdW-DF2 made the structures and vibrations, from starts that learned potentials proposed, and r²SCAN+rVV10, optB88-vdW and RPBE are single points on those structures. optB88-vdW is close kin to rev-vdW-DF2, so their agreement shows little, and RPBE has no dispersion, so it binds large fragments too weakly. A star marks what is adsorbed. Each fragment is alone in its cell on a clean face, where a film that grows is crowded and rough. Energies are electronic, with no zero-point energy unless they say so. The slab is Mo64, with its lowest 32 atoms held, in a cell of 1.12 nm² by 22.5 Å, with a dipole correction. Its k-mesh is 2×2 shifted for structures and 3×3 for energies, which are extrapolated from a Gaussian smearing of 0.2 eV. Each energy had a search for lower electronic states. rev-vdW-DF2's also tested for a magnet, and the other methods have spin only where it found one. Wavenumbers are with the slab held still, so by the reduced mass the stretch of a bond to one of its atoms is too low, by up to about half where that atom is much the lighter. Reactants and products are each at their lowest found, and apart, from runs that aren't among those timed here. Atoms count as bonded within 1.22 times the sum of their covalent radii plus 0.1 Å, and hollows of different stacking aren't told apart.", "search": "The learned potential PET-MAD began 18 scans and 40 guesses with the bonds half made, and refined the lowest, which it also tried at 24 other places. Another learned potential climbed from 32 copies of the lowest tops. DFT tried 4 of the lowest paths, and a lower one may exist. Moves between sites and conformers are taken to be faster than the step. One calculator jumped between all these structures, which is the likely cause of any warning on its trajectory's energy.", "known_errors": ["Against 15 barriers of small molecules on Ru, Rh, Ir and NiAl, derived from measurements (three are those of functionals that match molecular beams, one of them RPBE), the mean absolute error was 0.41 eV (46% of the mean size) in rev-vdW-DF2, 0.50 (55%) in r²SCAN+rVV10, 0.35 (39%) in optB88-vdW and 0.16 (18%) in RPBE. On average rev-vdW-DF2 put the 7 from the gas 0.56 eV (77%) too low, the 5 splittings on the surface 0.29 eV (31%) too low and the 3 recombinations 0.28 eV (22%) too high. In rev-vdW-DF2, 29 differences between them of over 0.2 eV (0.87 on average) were 58% off, and 86% had the right sign. So rev-vdW-DF2 missed our pass mark (0.2 eV and 25%, with differences under 50% off and 85% right in sign). RPBE met it. Trends between faces are barely tested. No measured case had a halogen, a precursor or a large ligand, or was on Mo or a silicide.", "A random 162 steps were searched again on PET-MAD alone, about three times as hard and from another seed. In rev-vdW-DF2 its top was over 0.1 eV lower (about 14% of a typical barrier) in 24, and that much higher in 11. Only 10 of the lower ones were converged saddles that lead to the products, and those were at most 0.5 eV lower.", "As a test of the program alone, VASP made r²SCAN+rVV10 single points on the same structures for 1099 steps of smaller fragments without spin. Its barriers differed from our DFT code's by a mean 0.004 eV (0.6% of their mean size), and by at most 0.03."], "outcome": "The top is a saddle that was converged on DFT's forces, with a negative curvature along its mode. DFT relaxations from its two sides gave the structures before and after it. Those could stop at 0.05 eV/Å, so either may be a shelf and no true minimum.", "top_above_the_reactants_eV": {"rev-vdW-DF2": 0.21, "r²SCAN+rVV10": 0.19, "optB88-vdW": 0.2, "RPBE": 0.31, "range": "0.12 eV, 53% of their mean size (0.02 eV without RPBE)"}, "reaction_energy_eV": {"rev-vdW-DF2": -1.65, "r²SCAN+rVV10": -1.83, "optB88-vdW": -1.65, "RPBE": -1.5, "range": "0.33 eV, 20% of their mean size (0.18 eV without RPBE)", "signs": "agree"}, "rates": {"about": "By transition-state theory, at kT/h over the highest in free energy of the top and the two sides, with no tunnelling, diffusion or count of equivalent paths. Where two fragments meet, a constant is per site, and is to be multiplied by both coverages. The adsorbate's atoms vibrate harmonically on a rigid slab, with imaginary modes and those under 50 cm⁻¹ raised to that, which understates the entropy of what is loosely bound.", "°C": [200, 300, 400], "forward": {"rev-vdW-DF2_zero_point_change_to_the_top_eV": -0.07, "rev-vdW-DF2_prefactor_over_the_top_at_300_°C_per_s": "5.0e+12", "log10_rate_constant_per_s": {"rev-vdW-DF2": [11.1, 11.5, 11.7], "r²SCAN+rVV10": [11.3, 11.6, 11.8], "optB88-vdW": [11.2, 11.5, 11.7], "RPBE": [10.0, 10.5, 10.9], "range": [1.3, 1.1, 0.9], "range_without_RPBE": [0.2, 0.1, 0.1]}}, "backward": {"rev-vdW-DF2_zero_point_change_to_the_top_eV": 0.05, "rev-vdW-DF2_prefactor_over_the_top_at_300_°C_per_s": "2.4e+12", "log10_rate_constant_per_s": {"rev-vdW-DF2": [-7.9, -4.4, -1.9], "r²SCAN+rVV10": [-9.7, -5.9, -3.2], "optB88-vdW": [-7.9, -4.4, -1.9], "RPBE": [-7.5, -4.1, -1.6], "range": [2.2, 1.8, 1.6], "range_without_RPBE": [1.8, 1.5, 1.3]}}}, "in_rev-vdW-DF2": {"apart": {"CH2OH*": "C to 2 Mo; O to 1 Mo", "CH2*": "C to 3 Mo; H to 1 Mo", "OH*": "O to 3 Mo"}, "along_the_path": {"before": {"eV_against_the_top_on_the_structures_mesh": -0.05, "parting_C1–O4_Å": 1.53, "bonded": "C to 2 Mo; O to 1 Mo"}, "top": {"eV_against_the_top_on_the_structures_mesh": 0.0, "parting_C1–O4_Å": 1.73, "bonded": "C to 2 Mo; H to 1 Mo; O to 2 Mo"}, "after": {"eV_against_the_top_on_the_structures_mesh": -1.79, "parting_C1–O4_Å": 2.86, "bonded": "C to 3 Mo; H to 1 Mo; O to 3 Mo"}}, "at_the_top": {"bonds_to_the_slab_Å": {"C1–Mo(s)": [2.26, 2.27], "H3–Mo(s)": [2.12], "O4–Mo(s)": [2.2, 2.38]}, "own_bonds_Å": {"C1–H2": 1.1, "C1–H3": 1.14, "C1–O4": 1.73, "O4–H5": 0.98}, "bader_charge_e": -0.72, "bader_charges_e": {"C1": -0.31, "H2": 0.08, "H3": 0.02, "O4": -1.06, "H5": 0.56}, "work_function_eV": {"clean": 4.84, "with_it": 4.2}, "d_band_centre_of_the_bonded_atoms_when_clean_eV": -0.21, "largest_move_of_a_slab_atom_Å": 0.12, "wavenumbers_cm-1": "396i 179 182 299 380 406 435 501 839 930 1032 1343 2593 2995 3498", "structure_Å": "C1 0.00 0.00 1.76; H2 0.64 -0.05 2.66; H3 -0.99 -0.46 2.08; O4 -0.55 1.64 1.79; H5 -0.41 2.14 2.63; Mo(s) -1.27 -0.60 -0.02; Mo(s) 1.44 -0.53 0.10; Mo(s) -2.14 2.07 0.08; Mo(s) 0.66 2.03 0.00"}}, "run_times": ["a search for a fragment's poses with the learned potential PET-MAD (69 atoms): 102 s on 16 vCPUs (AMD EPYC).", "a search for a step's saddles with the learned potential PET-MAD (69 atoms): 716 s on 16 vCPUs (AMD EPYC).", "rev-vdW-DF2 search for a saddle and its ends in our DFT code, with the learned potential PET-MAD choosing the steps, 2 runs (69 atoms): 284 to 634 s each on 16 vCPUs (AMD EPYC).", "rev-vdW-DF2 relaxation of a slab in our DFT code (64 atoms): 29 s on 16 vCPUs (AMD EPYC).", "rev-vdW-DF2 single point on a slab in our DFT code, with a search for lower electronic states, 3 runs (64 to 69 atoms): 19 to 242 s each on 16 vCPUs (AMD EPYC).", "r²SCAN+rVV10 single point on a slab in our DFT code, with a search for lower electronic states, 2 runs (64 to 69 atoms): 117 to 123 s each on 16 vCPUs (AMD EPYC).", "optB88-vdW single point on a slab in our DFT code, with a search for lower electronic states, 2 runs (64 to 69 atoms): 37 to 40 s each on 16 vCPUs (AMD EPYC).", "RPBE single point on a slab in our DFT code, with a search for lower electronic states, 2 runs (64 to 69 atoms): 32 to 35 s each on 16 vCPUs (AMD EPYC).", "searches for saddles and their ends with a learned potential, and not DFT (69 atoms): 21 s on one shared H100.", "rev-vdW-DF2 force constants of an adsorbate by finite differences in our DFT code (69 atoms): 332 s on 16 vCPUs (AMD EPYC)."]}